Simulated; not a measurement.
{"formula": "AgAlO2", "space_group": "R-3m", "property": "point defect", "of": {"defect": "Fe on Al's site"}, "method": {"name": "r²SCAN supercell at one k-point, searched from several starting structures in PBEsol, relaxed in VASP, given its energies by single points in our DFT code, corrected for its size, and set against HSE06's band edges", "program": "VASP 6.6.1 for the supercells' structures, with our DFT code for their energies, our DFT code for the band edges and the permittivity, and pydefect 0.10.1 for the correction", "known_error": "Twenty-nine levels of Ti to Cu, nearly all in tetrahedral semiconductors, were 0.2 eV from measured ones on average, but both in gaps of over 3.5 eV were 0.8 too high; formation energies were 0.5 eV off for Schottky and Frenkel pairs, nearly all in halides, and a like calculation of neutral oxygen vacancies was 0.8 eV off. All those tests but the oxygen vacancies' had VASP's energies for the supercells, and not our DFT code's. The cells weren't relaxed again in our DFT code, which would usually change the energies only slightly."}, "notes": ["Charges from +3 to −3 were calculated, in a supercell of 72 atoms whose images lie 9.5 Å apart. There, at one mean-value k-point, away from Γ, VASP relaxed 30 defect structures with PBEsol, and then, with r²SCAN, the best at each charge that the defect held. A relaxation stops, often at its first step in the second functional, once it is predicted to gain under 4 meV more in the first or 8 meV in the second, and that gain is counted. One that runs out of steps may have up to 50 meV left. The size correction (after Kumagai and Oba) uses a static permittivity of 8.1 to 11.0 by axis.", "Where Fe has a partly filled d or f shell, its levels are less sure, since r²SCAN misplaces such a shell.", "The remaining notes are on the crystal's structure and ground state.", "r²SCAN puts Cu's and Ag's filled d levels too high, so such a compound's gap is typically 0.8 to 1.5 eV too narrow, and can close."], "caution": "Some of these results are doubtful; see the notes after them.", "values": {"host_band_gap_eV": 2.8, "stable_charges": [1, 0, -1], "transition_levels": [{"charges": "+1/0", "above_valence_band_eV": 0.95, "below_conduction_band_eV": 1.85}, {"charges": "0/-1", "above_valence_band_eV": 2.74, "below_conduction_band_eV": 0.06}], "formation_energy_with_fermi_level_at_valence_band_top_eV": {"+2": -0.06, "+1": -0.55, "0": 0.4, "-1": 3.14}, "formation_energy_with_fermi_level_in_mid_gap_eV": 0.4, "growth_for_these_energies": {"chemical_potentials_from_elements_at_0_K_eV": {"Fe": -2.85, "Al": -6.9}, "in_equilibrium_with": ["elemental Ag", "solid Al₂O₃ from the Materials Project", "solid Fe₂O₃ from the Materials Project"]}, "unpaired_electrons": {"+1": 2, "0": 5, "-1": 4}}, "structure": {"cell": {"a": 2.88, "c": 18.39}, "sites": [["Ag", "3a", 0, 0, 0], ["Al", "3b", 0, 0, 0.5], ["O", "6c", 0, 0, 0.1148]], "relaxed_in": "r²SCAN", "starting_structure": "a calculated one from the Materials Cloud three-dimensional crystals database, as copied in the data set Massive Atomic Diversity"}, "ground_state": {"method": "r²SCAN", "program": "our DFT code", "energy_above_hull_meV_per_atom": 0, "magnetic_order": "none"}, "notes_on_the_results": {"notes": ["Aligned by the mean electrostatic potential, HSE06's valence-band top lies 0.72 eV below r²SCAN's, and its conduction-band bottom 0.23 eV above r²SCAN's, whose gap is 1.86 eV with the supercell's settings. Unless it is said below, a deep level stays put while those edges move, so its depth changes by that edge's shift.", "The formation energies and levels are from single points in our DFT code with r²SCAN, at the same k-point, on the structures that VASP relaxed: the perfect cell's and the defect's at charges of +3, +2, +1, 0 and −1. The elements' energies are our DFT code's too, as the chemical potentials are. The structures, the spins and the orbitals that decide which states count are VASP's. So are r²SCAN's own gap and band edges above.", "At a charge of −1, with four unpaired electrons and 85% of the atoms' spin on one Fe, it has 6 O at 2.04 Å, where Al had 6 O at 1.92 Å. At a charge of 0, with five unpaired electrons and 85% of the atoms' spin on one Fe, it has 6 O at 2.01 Å, where Al had 6 O at 1.92 Å. At a charge of +1, with two unpaired electrons and 93% of the atoms' spin on one Fe, it has 6 O at 1.91 Å, where Al had 6 O at 1.92 Å.", "By these energies the crystal can't form from O₂ at 1000 K and 1 bar (−1.10 eV for O), so the growth that needs the least of that gas is taken, whether or not it is the best.", "With the Fermi level at the valence-band top, the formation energy is 3.31 eV at a charge of +3. By these runs that charge is never stable, and in a larger cell the defect may not keep it.", "With the Fermi level less than 0.55 eV above the valence-band top its energy is below zero, so it would form until it had pushed the Fermi level back.", "At a charge of +2, where it isn't stable, the last carriers may be the band's own, which only so small a cell holds near the defect. The level (0/−1) lies inside r²SCAN's own conduction band, and would leave the gap if it moved with that edge to HSE06's. The level (0/−1) lies so near the conduction-band bottom that the charge −1 may not be stable. Only the nearest neighbours are listed, so longer bonds may be left out. HSE06 often makes so wide a gap too narrow, by a few tenths of an eV or, in the widest, by over 2 eV, so levels may lie further from one edge or both than is given, and one just inside the true gap may be missed. The edges' error also passes into the formation energies of charged states, and of those with a shallow or localised carrier."]}, "run_times": {"this_property": ["Our DFT code, r²SCAN single point, 7 runs: from 3 s (4 atoms, 256 k-points) to 2.4 min (72 atoms, 1 k-point, spin-polarised, charged cell) on 4 vCPUs, summing to 8.1 min.", "Our DFT code, HSE06 single point with band energies (4 atoms, 256 k-points, bands at 2 k-points): 15 s on 16 vCPUs (AMD EPYC).", "Our DFT code, r²SCAN single point with band energies (4 atoms, 400 k-points, bands at 4 k-points): 5 s on 4 vCPUs (AMD EPYC).", "Our DFT code, r²SCAN DFPT Γ-point phonons, permittivity and Born charges with their ground state (4 atoms, 256 k-points, 256-point k-mesh for the density and further k-points of its own for the field's response): 12 s on 4 vCPUs (AMD EPYC).", "pydefect, finite-size charge corrections, 32 runs: 2 to 3 s each on 4 vCPUs, summing to 76 s.", "Its runs, timed or not, include those on the perfect crystal, and any on an element, but not those behind its hull of competing phases."]}}